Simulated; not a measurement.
{"molecule": "AuS", "what": "How gold monosulfide ionises, takes up an electron and breaks into ions, in the gas", "formula": "AuS", "about": "Each species is calculated as one molecule in vacuum, in its lowest form found. Molecules are chosen to fill series, and some have never been made.", "series": ["The ions of MS, in the gas", "Ions by the loss of S from MS, in the gas"], "method": {"program": "PySCF 2.15.1, with density fitting. Our own code converges most of its orbitals, by direct minimisation, moves the atoms, and does some of its sums in a faster order.", "structures": "Relaxed in ωB97X-D3(BJ) and def2-TZVP (def2-SVP on C and H past 12 atoms), with core potentials beyond Kr, and with diffuse s and p functions for an anion. Differences of its forces gave the harmonic vibrations. Hirshfeld's charges and spins rest on spherical, spin-restricted Hartree–Fock atoms in their ground configurations, with fractional fillings.", "search": "A neutral's shapes, conformers and spins were searched with the learned potential OrbMol-v2, and then with DFT. Each ion was relaxed in its likely spins, first in def2-SVP, from the neutral's structure, from forms that the potential proposed and, with up to 8 atoms, from stretched and bent ones. It's the lowest form that any start reached, even if its bonds changed. Other isomers weren't searched for, and may lie lower.", "energies": "Differences of single points on those structures, with all electrons and scalar relativity (X2C), in x2c-TZVPPall with diffuse s, p and d functions (on H, x2c-TZVPall with a diffuse s). Each electronic state is the lowest found in ωB97X-D3(BJ), and the other methods start from it. Open shells are unrestricted, and so is a singlet where that was found to lower it. The main method is ωB97M-V, whose VV10 term is added after convergence, and B2GP-PLYP is a double hybrid. Each species has the spin that is lowest in ωB97M-V, unless all three other functionals put another lower. PBE0, and r²SCAN more so, tend to spread a hole or an extra electron too widely, which makes such ions too stable. An anion counts only if it holds its electron, in ωB97M-V and at its own structure, since the energy of one that doesn't depends on the basis.", "CCSD(T)": "On BHandHLYP's determinant of the same state, in x2c-QZVPPall with diffuse s to f functions (on H, x2c-TZVPPall with diffuse s and p). The empty orbitals are cut to the natural ones with fillings over about 10⁻⁴, and MP2 adds the rest. The valence is correlated, with the outer core of groups 1 to 12 and the filled d shell of groups 13 and 14. It isn't extrapolated to a complete basis.", "shared_terms": "Every method's value includes the same spin–orbit shift, from two-component X2C with Boettger's screening, in a split-valence basis, with 30% exact and 70% non-collinear Slater exchange, whose spin part is scaled where a transition metal's spin would otherwise change. In tests that scaling itself lowered a state by up to 0.14 eV (2% of an ionisation energy), and which states had it isn't recorded. The shift can also miss much of a degenerate level's lowering, which matters most in small radicals of heavy metals. Adiabatic values and thresholds are for 0 K, with the same unscaled zero-point energies. Vertical ones have none. An affinity is positive where the anion lies below the neutral."}, "checks_against_measurements": ["On 24 measured vertical ionisation energies of transition metals' compounds (d⁰ and d¹⁰ halides and oxides, metallocenes and two carbonyls), ωB97M-V is off by a mean of 0.22 eV (2.3%), which passes the limit of 5% that was set beforehand, as do its trends. It had no case like this one, so this counts as unchecked.", "On 23 measured adiabatic ionisation energies of transition metals' compounds (small oxides, carbonyls, Cp compounds and three monofluorides), ωB97M-V is off by a mean of 0.22 eV (2.9%), which passes the limit of 5% that was set beforehand, as do its trends. It had no case like this one, so this counts as unchecked.", "On 36 measured adiabatic electron affinities of transition metals' compounds (mostly oxides and carbonyls, with only two halides), ωB97M-V is off by a mean of 0.20 eV (9.8%), which passes the limit of 12% that was set beforehand, as do its trends. It had no case like this one, so this counts as unchecked.", "On 14 measured vertical detachment energies (two thirds of them of metal halides' closed-shell anions), ωB97M-V is off by a mean of 0.13 eV (2.7%), but that is too few to judge. It gave no value for 1 more. Its mean signed error is -2.0%, and its largest is 0.22 eV. Its differences between related molecules are 17% off, and 5 of the 5 that are clearly not zero have the right sign. The other methods' mean errors are PBE0-D3(BJ) 11.1% on 14, r²SCAN-D4 15.0% on 14, B2GP-PLYP-D3(BJ) 5.4% on 14, CCSD(T) 1.2% on 14.", "On 16 measured thresholds of dissociative ionisation (of halomethanes, three hydrides and three carbonyls), ωB97M-V is off by a mean of 0.25 eV (2.1%), which passes the limit of 3% that was set beforehand, as do its trends. It had no case like this one, so this counts as unchecked.", "Vertical affinities and the other thresholds have no check of their own."], "check_of_the_search": "120 of these molecules, of up to 25 atoms, were drawn at random and calculated again from other starts, with twice the search. Of 63 main-group ones, 59 kept their ionisation energies and adiabatic affinity within 0.05 eV (about 0.5% of an ionisation energy), and in 1 a value changed by over 0.2 eV or only one search found the ion. Of 57 with a transition metal, 54 kept their ionisation energies and adiabatic affinity within 0.05 eV (about 0.5% of an ionisation energy), and in none a value changed by over 0.2 eV or only one search found the ion.", "check_in_a_second_code": "Psi4 1.11 repeated ωB97M-V's single points for 56 small molecules drawn at random, from its own first guess and with no search for the electronic state. Of 99 adiabatic ionisation energies and affinities, 88 agree within 0.02 eV (about 0.2% of an ionisation energy, or 1% of an affinity), and 9 differ by over 0.1 eV. In 8 of those Psi4's total energies are the higher, as they would be if it stopped in a higher state. The median difference is 0.3 meV. ", "doubts": ["Some of these results are doubtful; see the notes after them."], "ionisation": {"vertical_ionisation_energy": {"eV": {"ωB97M-V": 8.89, "PBE0-D3(BJ)": 8.92, "r²SCAN-D4": 8.97, "B2GP-PLYP-D3(BJ)": 8.95, "CCSD(T)": 8.97}, "agreement": "They agree on its sign, and span 0.08 eV (1% of ωB97M-V's).", "of_which_eV": {"spin–orbit": 0.06}}, "adiabatic_ionisation_energy": {"eV": {"ωB97M-V": 8.88, "PBE0-D3(BJ)": 8.91, "r²SCAN-D4": 8.95, "B2GP-PLYP-D3(BJ)": 8.94, "CCSD(T)": 8.96}, "agreement": "They agree on its sign, and span 0.08 eV (1% of ωB97M-V's).", "of_which_eV": {"zero-point": 0.0, "spin–orbit": 0.06}}, "the_ion's_relaxation_from_the_neutral's_structure_in_ωB97M-V_eV": 0.0, "the_orbital_that_is_emptied_in_ωB97M-V": {"percent_on": {"S 3p": 90, "Au 5d": 9}, "rms_radius_Å": 1.5, "without_that_electron_it_is_a": "triplet"}}, "attachment": {"vertical_electron_affinity": {"eV": {"ωB97M-V": 2.28, "PBE0-D3(BJ)": 2.28, "r²SCAN-D4": 2.35, "B2GP-PLYP-D3(BJ)": 2.43, "CCSD(T)": 2.45}, "agreement": "They agree on its sign, and span 0.17 eV (7% of ωB97M-V's).", "of_which_eV": {"spin–orbit": -0.03}}, "adiabatic_electron_affinity": {"eV": {"ωB97M-V": 2.27, "PBE0-D3(BJ)": 2.28, "r²SCAN-D4": 2.35, "B2GP-PLYP-D3(BJ)": 2.43, "CCSD(T)": 2.45}, "agreement": "They agree on its sign, and span 0.18 eV (8% of ωB97M-V's).", "of_which_eV": {"zero-point": 0.0, "spin–orbit": -0.03}}, "anion's_vertical_detachment_energy": {"eV": {"ωB97M-V": 2.28, "PBE0-D3(BJ)": 2.28, "r²SCAN-D4": 2.36, "B2GP-PLYP-D3(BJ)": 2.43, "CCSD(T)": 2.46}, "agreement": "They agree on its sign, and span 0.18 eV (8% of ωB97M-V's).", "of_which_eV": {"spin–orbit": -0.03}}, "the_ion's_relaxation_from_the_neutral's_structure_in_ωB97M-V_eV": 0.0, "the_extra_electron's_orbital_in_the_relaxed_anion_in_ωB97M-V": {"percent_on": {"S 3p": 90, "Au 5d": 6}, "rms_radius_Å": 1.6, "without_that_electron_it_is_a": "doublet"}}, "breaking": {"a_threshold_is": "The least energy that an electron has to bring, for two parts at rest in their lowest forms. An ion can appear later than that, since no barrier or rate of breaking is calculated, and attachment happens only at the molecule's resonances, which aren't calculated either. A negative threshold means that the step gives out energy. To break a bond into neutrals or an ion pair, an electron usually has to excite the molecule first, which can take several eV more than the energy given. Only the breaks that are listed were calculated, and another, such as one within a ligand or the loss of H2 or HX, may need less.", "breaks": [{"parts": [{"species": "Au", "name": "gold atom", "spins": {"Au": "doublet", "Au⁺": "singlet", "Au⁻": "singlet"}, "in_ωB97M-V_eV": {"adiabatic ionisation energy": 8.91, "adiabatic electron affinity": 1.87}}, {"species": "S", "name": "sulfur atom", "spins": {"S": "triplet", "S⁺": "quartet", "S⁻": "doublet"}, "in_ωB97M-V_eV": {"adiabatic ionisation energy": 10.38, "adiabatic electron affinity": 2.13}}], "thresholds": [{"bond dissociation energy at 0 K": "AuS → Au + S", "eV": {"ωB97M-V": 2.65, "PBE0-D3(BJ)": 2.75, "r²SCAN-D4": 3.04, "B2GP-PLYP-D3(BJ)": 2.65, "CCSD(T)": 2.66}, "agreement": "They agree on its sign, and span 0.39 eV (15% of ωB97M-V's).", "of_which_eV": {"zero-point": -0.02, "spin–orbit": 0.14}}, {"dissociative ionisation": "e⁻ + AuS → Au⁺ + S + 2 e⁻", "eV": {"ωB97M-V": 11.56, "PBE0-D3(BJ)": 12.03, "r²SCAN-D4": 12.63, "B2GP-PLYP-D3(BJ)": 11.89, "CCSD(T)": 11.82}, "agreement": "They agree on its sign, and span 1.07 eV (9% of ωB97M-V's).", "of_which_eV": {"zero-point": -0.02, "spin–orbit": 0.16}, "dissociation_energy_of_AuS⁺_into_these_in_ωB97M-V_eV": 2.68}, {"dissociative ionisation": "e⁻ + AuS → Au + S⁺ + 2 e⁻", "eV": {"ωB97M-V": 13.04, "PBE0-D3(BJ)": 13.15, "r²SCAN-D4": 13.41, "B2GP-PLYP-D3(BJ)": 12.91, "CCSD(T)": 12.91}, "agreement": "They agree on its sign, and span 0.50 eV (4% of ωB97M-V's).", "of_which_eV": {"zero-point": -0.02, "spin–orbit": 0.14}, "dissociation_energy_of_AuS⁺_into_these_in_ωB97M-V_eV": 4.15}, {"dissociative attachment": "e⁻ + AuS → Au⁻ + S", "eV": {"ωB97M-V": 0.78, "PBE0-D3(BJ)": 0.7, "r²SCAN-D4": 0.77, "B2GP-PLYP-D3(BJ)": 0.51, "CCSD(T)": 0.38}, "agreement": "They agree on its sign, and span 0.40 eV (51% of ωB97M-V's).", "of_which_eV": {"zero-point": -0.02, "spin–orbit": 0.11}, "dissociation_energy_of_AuS⁻_into_these_in_ωB97M-V_eV": 3.06}, {"dissociative attachment": "e⁻ + AuS → Au + S⁻", "eV": {"ωB97M-V": 0.53, "PBE0-D3(BJ)": 0.68, "r²SCAN-D4": 0.91, "B2GP-PLYP-D3(BJ)": 0.65, "CCSD(T)": 0.63}, "agreement": "They agree on its sign, and span 0.38 eV (72% of ωB97M-V's).", "of_which_eV": {"zero-point": -0.02, "spin–orbit": 0.12}, "dissociation_energy_of_AuS⁻_into_these_in_ωB97M-V_eV": 2.8}, {"ion pair": "e⁻ + AuS → Au⁺ + S⁻ + e⁻", "eV": {"ωB97M-V": 9.43, "PBE0-D3(BJ)": 9.96, "r²SCAN-D4": 10.5, "B2GP-PLYP-D3(BJ)": 9.88, "CCSD(T)": 9.79}, "agreement": "They agree on its sign, and span 1.07 eV (11% of ωB97M-V's).", "of_which_eV": {"zero-point": -0.02, "spin–orbit": 0.14}}]}], "notes": ["In ωB97M-V the lowest dissociative ionisation here is e⁻ + AuS → Au⁺ + S + 2 e⁻, at 11.56 eV. It's the lowest in the other methods too.", "In ωB97M-V the lowest dissociative attachment here is e⁻ + AuS → Au + S⁻, at 0.53 eV. Another is lower in r²SCAN-D4, B2GP-PLYP-D3(BJ) and CCSD(T)."]}, "structures": [{"species": "AuS", "spin": "doublet", "⟨S²⟩_in_ωB97M-V": 0.76, "spins_relaxed": ["doublet", "quartet"], "starts_relaxed": {"by the learned potential": 14, "by DFT": 6}, "in_ωB97X-D3(BJ)": {"parts": [{"part": "Au", "count": 1, "Hirshfeld_charge_e": 0.21, "Hirshfeld_spin": 0.1}, {"part": "S", "count": 1, "distances_Å": {"Au–S": 2.203}, "Hirshfeld_charge_e": -0.21, "Hirshfeld_spin": 0.9}], "zero_point_energy_eV": 0.024, "harmonic_wavenumbers_cm⁻¹": "390", "atoms_Å": "Au 0.000 0.000 0.000; S 0.303 0.741 2.052"}}, {"species": "AuS⁺", "spin": "triplet", "⟨S²⟩_in_ωB97M-V": 2.01, "spins_relaxed": ["singlet", "triplet", "quintet"], "electronic_energies_of_other_low_spins_over_this_one_eV": {"singlet": {"ωB97M-V": 0.41, "PBE0-D3(BJ)": 0.35, "r²SCAN-D4": 0.31, "B2GP-PLYP-D3(BJ)": 0.41, "note": "This is a mixture of spins (⟨S²⟩ is 1.01 in ωB97M-V), so the pure singlet's gap may differ much. It's probably about twice as large."}}, "starts_relaxed": {"by DFT": 9}, "in_ωB97X-D3(BJ)": {"parts": [{"part": "Au", "count": 1, "Hirshfeld_charge_e": 0.61, "Hirshfeld_spin": 0.25}, {"part": "S", "count": 1, "distances_Å": {"Au–S": 2.189}, "Hirshfeld_charge_e": 0.39, "Hirshfeld_spin": 1.75}], "zero_point_energy_eV": 0.023, "harmonic_wavenumbers_cm⁻¹": "369", "atoms_Å": "Au 0.000 0.000 0.000; S 0.282 0.739 2.041"}}, {"species": "AuS⁻", "spin": "singlet", "spins_relaxed": ["singlet", "triplet"], "starts_relaxed": {"by DFT": 8}, "in_ωB97X-D3(BJ)": {"parts": [{"part": "Au", "count": 1, "Hirshfeld_charge_e": -0.24}, {"part": "S", "count": 1, "distances_Å": {"Au–S": 2.205}, "Hirshfeld_charge_e": -0.76}], "zero_point_energy_eV": 0.025, "harmonic_wavenumbers_cm⁻¹": "396", "atoms_Å": "Au 0.000 0.000 0.000; S 0.271 0.695 2.075"}}], "notes_on_the_results": {"doubts": ["ωB97M-V is 0.41 eV from CCSD(T) for e⁻ + AuS → Au⁻ + S (and over 0.35 eV for 1 more threshold), so the main value is unsure.", "The spin–orbit shift, which is only rough for a transition metal's ions, is 0.16 eV for e⁻ + AuS → Au⁺ + S + 2 e⁻ (and over 0.1 eV for 5 more thresholds)."]}, "run_times": ["search over shapes, conformers and spins, with the learned potential OrbMol-v2 (2 atoms): 18 s on 4 vCPUs (Intel Xeon).", "ωB97X-D3(BJ) relaxations of a neutral species, with its vibrations, and its single points in four functionals and with spin–orbit coupling, and its ions at that structure, its Hartree–Fock orbitals and its dipole in small fields, in PySCF, 3 runs (1 to 2 atoms): 23 to 259 s each on 4 vCPUs (AMD EPYC).", "CCSD(T) in a quadruple-zeta basis, in PySCF, 3 runs (2 atoms): 89 to 208 s each on 8 vCPUs (AMD EPYC).", "ωB97X-D3(BJ) relaxations of a cation, with its vibrations, and its single points in four functionals and with spin–orbit coupling, in PySCF, 3 runs (1 to 2 atoms): 10 to 246 s each on 4 vCPUs (AMD EPYC).", "ωB97X-D3(BJ) relaxations of an anion, with its vibrations, and its single points in four functionals and with spin–orbit coupling, in PySCF, 3 runs (1 to 2 atoms): 16 to 175 s each on 4 vCPUs (AMD EPYC).", "CCSD(T) in a quadruple-zeta basis, in PySCF, 6 runs (1 atoms): 6 to 85 s each on 4 vCPUs (AMD EPYC)."]}